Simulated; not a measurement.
{"formula": "GdPdBi", "space_group": "F-43m", "property": "the elastic constants, and the bulk, shear and Young's moduli", "method": {"name": "small strains, starting from the crystal as relaxed in r²SCAN+D3", "program": "our DFT code", "run_in": "r²SCAN+D3", "as_run": ["Our DFT code strained the relaxed crystal, in r²SCAN+D3."], "in_general": "The cell is strained slightly along each independent direction, its atoms are relaxed, and the elastic constants are read from the stresses, in the ground state's own method and magnetic order. The moduli are Hill's means for a dense polycrystal at 0 K. They say how a perfect crystal gives at first, and nothing of when it yields or breaks. Our DFT code, VASP or ABINIT gives the forces and stresses, and our own scripts fit the constants to them. Outside our DFT code they also relax the atoms, and they correct VASP's stress for its cutoff."}, "notes": ["Our DFT code strained the relaxed crystal, in r²SCAN+D3."], "structure": {"cell": {"a": 6.686}, "sites": [["Gd", "4a", 0, 0, 0], ["Pd", "4c", 0.25, 0.25, 0.25], ["Bi", "4b", 0.5, 0.5, 0.5]], "relaxed_in": "r²SCAN+D3", "starting_structure": "a calculated one from the Materials Project"}, "values": {"bulk_modulus_in_GPa": 89, "shear_modulus_in_GPa": 43, "Young's_modulus_in_GPa": 110}, "notes_on_the_results": {"notes": ["Elastic constants in GPa (atoms relaxed under strains of about 1%, averaged over magnetic domains): C₁₁ = 146, C₁₂ = 60.4, C₄₄ = 42.6.", "A polycrystal, by Hill's mean: bulk modulus 88.8 GPa, shear modulus 42.6 GPa, Young's modulus 110 GPa, Poisson's ratio 0.29."]}, "run_times": {"this_calculation": ["Our DFT code, r²SCAN+D3 relaxation in a fixed cell for the elastic constants, 5 runs (6 atoms, 14×14×14 k-mesh, spin-polarised, 3 steps): 3.2 to 6.0 min each on 16 vCPUs, summing to 23 min."]}}